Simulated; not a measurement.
{"formula": "SrTh(PO4)2", "space_group": "C2", "property": "relaxed structure and formation energy", "method": {"name": "r²SCAN", "program": "our DFT code", "known_error": "On oxides and halides in our tests, it missed measured formation enthalpies by 0.07 eV per atom and volumes by 1% on average. Its competing phases and elements may have used any of our builds. Put on one zero, their energies agreed within 0.13 meV per atom in nine of ten, but about one magnetic run in fifty ended in another state."}, "notes": ["A learned potential took the relaxation's first steps, and DFT finished it. No distortion of lower symmetry was looked for, except any that an order of spins or orbitals brings, so the crystal may be unstable against one.", "The values with spin–orbit coupling rest on a further run, with no atom moved. All the others leave it out. In our tests on ThN and ThTe, the coupling raised the formation energy by 0.01 eV per atom in our DFT code, but by 0.06 and 0.03 in VASP.", "The hull is built from a list of measured and predicted phases of these elements, in the same method. Most of those were relaxed by a learned potential and then loosely by DFT, which in a few left the potential's cell as it was.", "In our tests the cohesive energies of Th to Cm missed by up to 1 eV per atom.", "A label such as O1 counts that element's sites, in the structure's order.", "The formation energy is relative to fcc Sr (ferromagnetic in r²SCAN, unlike the real metal; the moments lower that metal by about 8 meV per Sr atom), fcc Th, black P (measured enthalpies usually start from red P or else from white P, which lies higher) and O₂ molecules.", "Our list of phases has no other structure of this formula, so none was compared.", "Thorium has no stable isotope, so this crystal is radioactive.", "The gap in r²SCAN is typically 20 to 30% too narrow, by our tests."], "structure": {"cell": {"a": 7.742, "b": 5.134, "c": 8.313, "beta": 91.01}, "sites": [["Sr", "2a", 0, 0, 0], ["Th", "2b", 0, 0.0127, 0.5], ["P", "4c", 0.1089, 0.451, 0.2561], ["O", "4c", 0.0515, 0.2715, 0.7323], ["O", "4c", 0.0594, 0.7394, 0.2776], ["O", "4c", 0.1963, 0.4005, 0.0986], ["O", "4c", 0.2165, 0.3645, 0.4095]], "relaxed_in": "r²SCAN", "before_relaxation": {"source": "a calculated one from the Open Quantum Materials Database", "space_group": "C2", "cell": {"a": 7.721, "b": 5.119, "c": 8.3, "beta": 90.91}, "sites": [["Sr", "2a", 0, 0, 0], ["Th", "2b", 0, 0.0178, 0.5], ["P", "4c", 0.1085, 0.4534, 0.2527], ["O", "4c", 0.0558, 0.2782, 0.7348], ["O", "4c", 0.0627, 0.7459, 0.2738], ["O", "4c", 0.1966, 0.3978, 0.0946], ["O", "4c", 0.2153, 0.3641, 0.4085]]}}, "values": {"formation_energy_eV_per_atom": -3.187, "energy_above_hull_meV_per_atom": 0, "cohesive_energy_eV_per_atom": 6.29, "band_gap_eV": 5.41, "gap_is_direct": false, "least_direct_gap_eV": 5.55, "density_g_per_cm3": 5.12, "volume_Å3_per_atom": 13.77, "magnetic_order": "none", "formation_energy_with_spin_orbit_eV_per_atom": -3.187, "band_gap_with_spin_orbit_eV": 5.33, "least_direct_gap_with_spin_orbit_eV": 5.48, "dimensions_of_bonding": 3, "is_polar": true, "nearest_neighbours_Å": {"P–O": 1.51, "Th–O": 2.37, "Sr–O": 2.56}, "neighbours": {"Sr": "8 O at 2.56 to 2.70 Å", "Th": "8 O (4 at 2.37, 2 at 2.43 and 2 at 2.58 Å) [ThO₈ triangular dodecahedron]", "P": "4 O at 1.51 to 1.57 Å", "O1 and O2": "1 P at 1.54 to 1.55 Å, 1 Th at 2.37 Å and 1 Sr at 2.66 to 2.70 Å", "O3": "1 P at 1.51 Å and 2 Sr at 2.56 and 2.68 Å", "O4": "1 P at 1.57 Å and 2 Th at 2.43 and 2.58 Å"}, "lowest_mixture_of_other_formulas": [{"formula": "Th4(PO4)4(P2O7)", "space_group": "Pmc2_1", "share_of_atoms": 0.611, "formation_energy_eV_per_atom": -3.131, "structure_is_from": "the Materials Project"}, {"formula": "Sr3(PO4)2", "space_group": "R-3m", "share_of_atoms": 0.361, "formation_energy_eV_per_atom": -3.162, "structure_is_from": "the Materials Project"}, {"formula": "ThO2", "space_group": "Fm-3m", "share_of_atoms": 0.028, "formation_energy_eV_per_atom": -4.194, "structure_is_from": "the Materials Project"}], "energy_above_that_mixture_meV_per_atom": -15}, "notes_on_the_results": {"notes": ["Through its 8 O, Sr shares edges with 2 Th and 2 P, and corners with 4 Sr and 4 P. Through its 8 O, Th shares edges with 2 Sr and 2 P, and corners with 4 Th and 4 P. Through its 4 O, P shares edges with 1 Sr and 1 Th, and corners with 2 Sr and 2 Th.", "The relaxed crystal is itself among the listed phases, one from OQMD.", "No moments survive from a start with parallel spins.", "The band gap is indirect, from the zone-boundary point k = (1, 0, 0) to a point near k = (0.07, 0.37, −0.32). The least direct gap lies at the zone-boundary point k = (1, 0, 0). Here k is in the reciprocal axes of the conventional cell."]}, "run_times": {"relaxation_and_ground_state": ["The learned potential PET-MAD, first guess at the structure, which DFT may not use (12 atoms): 16 s on 4 vCPUs (AMD EPYC).", "Our DFT code, r²SCAN single point, 3 runs (12 atoms): from 5 s (48 k-points) to 13 s (256 k-points) on 4 vCPUs (AMD EPYC), summing to 29 s.", "Our DFT code, r²SCAN relaxation (12 atoms, 64 k-points, 6 steps): 11 s on 4 vCPUs (AMD EPYC).", "Our DFT code, r²SCAN single point with band energies (12 atoms, 64 k-points, bands at 122 k-points): 13 s on 16 vCPUs (Intel Xeon).", "Our DFT code, r²SCAN single point with band energies (12 atoms, 64 k-points, bands at 32 k-points): 17 s on 4 vCPUs (Intel Xeon).", "Our DFT code, r²SCAN+SOC single point with band energies (12 atoms, 48 k-points, bands at 13 k-points): 30 s on 16 vCPUs (Intel Xeon).", "Together these used 16 vCPU-minutes."]}}